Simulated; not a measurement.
{"step": "CH3OH* → CH3* + OH*", "face": "tetragonal MoSi₂(110)", "about": "Part of a network of reactions for the thermal atomic layer deposition of MoSi2 on itself. The slab was cut from the crystal at rev-vdW-DF2's lattice (a = 3.215, c = 7.867 Å), and is 6.8 Å thick, with its lowest 50% of atoms held and Mo and Si outermost. In rev-vdW-DF2 its surface energy is 8% above that of the lowest face that was tried, (112), at chemical potentials midway between those of the film's equilibria with its two neighbouring solids. In rev-vdW-DF2's tests of this slab with Cl, CO and an adatom, a finer k-mesh than the energies' moved an energy of adsorption by up to 0.005 eV (0.2%), a wider cell (where the site was the same) by 0.007 eV (0.3%), and more held layers by 0.04 eV (2.1%), where the percentages are of those energies' mean size. The film is taken to be this form of the crystal, though it may grow in another, or be amorphous.", "method": "Plane-wave PAW DFT in our DFT code. rev-vdW-DF2 made the structures and vibrations, from starts that learned potentials proposed, and r²SCAN+rVV10, optB88-vdW and RPBE are single points on those structures. optB88-vdW is close kin to rev-vdW-DF2, so their agreement shows little, and RPBE has no dispersion, so it binds large fragments too weakly. A star marks what is adsorbed. Each fragment is alone in its cell on a clean face, where a film that grows is crowded and rough. Energies are electronic, with no zero-point energy unless they say so. The slab is Mo28Si56, with its lowest 42 atoms held, in a cell of 1.25 nm² by 25 Å, with a dipole correction. Its k-mesh is 2×2 shifted for structures and 3×3 for energies, which are extrapolated from a Gaussian smearing of 0.2 eV. Each energy had a search for lower electronic states. rev-vdW-DF2's also tested for a magnet, and the other methods have spin only where it found one. Wavenumbers are with the slab held still, so by the reduced mass the stretch of a bond to one of its atoms is too low, by up to about half where that atom is much the lighter. Reactants and products are each at their lowest found, and apart, from runs that aren't among those timed here. Free molecules and solids were relaxed in rev-vdW-DF2 too, in cells and meshes of their own, and each method has one cutoff for them and the slab. Atoms count as bonded within 1.22 times the sum of their covalent radii plus 0.1 Å, and hollows of different stacking aren't told apart.", "search": "The learned potential PET-MAD began 18 scans and 40 guesses with the bonds half made, and refined the lowest, which it also tried at 24 other places. Another learned potential climbed from 32 copies of the lowest tops. DFT tried 4 of the lowest paths, and a lower one may exist. Moves between sites and conformers are taken to be faster than the step. One calculator jumped between all these structures, which is the likely cause of any warning on its trajectory's energy.", "known_errors": ["Against 15 barriers of small molecules on Ru, Rh, Ir and NiAl, derived from measurements (three are those of functionals that match molecular beams, one of them RPBE), the mean absolute error was 0.41 eV (46% of the mean size) in rev-vdW-DF2, 0.50 (55%) in r²SCAN+rVV10, 0.35 (39%) in optB88-vdW and 0.16 (18%) in RPBE. On average rev-vdW-DF2 put the 7 from the gas 0.56 eV (77%) too low, the 5 splittings on the surface 0.29 eV (31%) too low and the 3 recombinations 0.28 eV (22%) too high. In rev-vdW-DF2, 29 differences between them of over 0.2 eV (0.87 on average) were 58% off, and 86% had the right sign. So rev-vdW-DF2 missed our pass mark (0.2 eV and 25%, with differences under 50% off and 85% right in sign). RPBE met it. Trends between faces are barely tested. No measured case had a halogen, a precursor or a large ligand, or was on Mo or a silicide.", "A random 162 steps were searched again on PET-MAD alone, about three times as hard and from another seed. In rev-vdW-DF2 its top was over 0.1 eV lower (about 14% of a typical barrier) in 24, and that much higher in 11. Only 10 of the lower ones were converged saddles that lead to the products, and those were at most 0.5 eV lower.", "As a test of the program alone, VASP made r²SCAN+rVV10 single points on the same structures for 1099 steps of smaller fragments without spin. Its barriers differed from our DFT code's by a mean 0.004 eV (0.6% of their mean size), and by at most 0.03."], "outcome": "The top is a saddle that was converged on DFT's forces, with a negative curvature along its mode. DFT relaxations from its two sides gave the structures before and after it. Those could stop at 0.05 eV/Å, so either may be a shelf and no true minimum.", "top_above_the_reactants_eV": {"rev-vdW-DF2": 1.57, "r²SCAN+rVV10": 1.64, "optB88-vdW": 1.54, "RPBE": 1.58, "range": "0.10 eV, 6% of their mean size (0.10 eV without RPBE)"}, "top_above_the_free_molecule_eV": {"rev-vdW-DF2": 0.7, "r²SCAN+rVV10": 0.68, "optB88-vdW": 0.64, "RPBE": 1.3, "range": "0.66 eV, 80% of their mean size (0.06 eV without RPBE)", "signs": "agree"}, "reaction_energy_eV": {"rev-vdW-DF2": -0.75, "r²SCAN+rVV10": -0.79, "optB88-vdW": -0.75, "RPBE": -0.52, "range": "0.27 eV, 38% of their mean size (0.04 eV without RPBE)", "signs": "agree"}, "rates": {"about": "By transition-state theory, at kT/h over the highest in free energy of the top and the two sides, with no tunnelling, diffusion or count of equivalent paths. Where two fragments meet, a constant is per site, and is to be multiplied by both coverages. The adsorbate's atoms vibrate harmonically on a rigid slab, with imaginary modes and those under 50 cm⁻¹ raised to that, which understates the entropy of what is loosely bound.", "°C": [200, 300, 400], "forward": {"rev-vdW-DF2_zero_point_change_to_the_top_eV": -0.16, "rev-vdW-DF2_prefactor_over_the_top_at_300_°C_per_s": "1.8e+13", "log10_rate_constant_per_s": {"rev-vdW-DF2": [-1.9, 0.8, 2.8], "r²SCAN+rVV10": [-2.6, 0.3, 2.3], "optB88-vdW": [-1.6, 1.1, 3.0], "RPBE": [-2.0, 0.8, 2.7], "range": [1.0, 0.8, 0.7], "range_without_RPBE": [1.0, 0.8, 0.7]}}, "backward": {"rev-vdW-DF2_zero_point_change_to_the_top_eV": -0.05, "rev-vdW-DF2_prefactor_over_the_top_at_300_°C_per_s": "4.1e+14", "log10_rate_constant_per_s": {"rev-vdW-DF2": [-9.7, -5.4, -2.3], "r²SCAN+rVV10": [-10.8, -6.3, -3.1], "optB88-vdW": [-9.4, -5.1, -2.1], "RPBE": [-7.4, -3.5, -0.7], "range": [3.4, 2.8, 2.4], "range_without_RPBE": [1.4, 1.2, 1.0]}}, "from_the_gas": {"about": "Of an ideal gas that is trapped at every collision, and then either leaves or takes this step, on 15 sites a nm².", "collisions_per_site_and_s_at_10_Pa": [14000.0, 13000.0, 12000.0], "log10_chance_per_collision": {"rev-vdW-DF2": [-9.5, -8.2, -7.2], "r²SCAN+rVV10": [-9.3, -8.0, -7.1], "optB88-vdW": [-8.9, -7.7, -6.8], "RPBE": [-15.9, -13.5, -11.7], "range": [7.0, 5.8, 4.9], "range_without_RPBE": [0.6, 0.5, 0.4]}}}, "in_rev-vdW-DF2": {"apart": {"CH3OH*": "O to 1 Mo", "CH3*": "C to 1 Mo and 1 Si; H to 1 Mo", "OH*": "O to 1 Mo and 1 Si"}, "along_the_path": {"before": {"eV_against_the_top_on_the_structures_mesh": -1.6, "parting_C1–O5_Å": 1.45, "bonded": "O to 1 Mo"}, "top": {"eV_against_the_top_on_the_structures_mesh": 0.0, "parting_C1–O5_Å": 2.06, "bonded": "O to 1 Mo and 1 Si"}, "after": {"eV_against_the_top_on_the_structures_mesh": -2.2, "parting_C1–O5_Å": 3.32, "bonded": "C to 1 Mo; O to 1 Mo and 1 Si"}}, "at_the_top": {"bonds_to_the_slab_Å": {"O5–Si(s)": [1.9], "O5–Mo(s)": [2.42]}, "own_bonds_Å": {"C1–H2": 1.09, "C1–H3": 1.09, "C1–H4": 1.09, "O5–H6": 0.99}, "bader_charge_e": -0.5, "bader_charges_e": {"C1": 0.01, "H2": 0.06, "H3": 0.05, "H4": 0.05, "O5": -1.2, "H6": 0.53}, "work_function_eV": {"clean": 4.45, "with_it": 4.02}, "d_band_centre_of_the_bonded_atoms_when_clean_eV": -0.11, "moment_of_the_cell_μB": 0.44, "largest_move_of_a_slab_atom_Å": 0.14, "wavenumbers_cm-1": "465i 33i 59 89 176 216 320 594 612 675 834 894 1360 1371 3014 3180 3193 3383", "structure_Å": "C1 0.00 0.00 3.35; H2 -0.17 1.06 3.54; H3 -0.50 -0.73 3.98; H4 0.94 -0.28 2.89; O5 -1.21 -0.12 1.68; H6 -2.04 -0.50 2.06; Si(s) -0.84 -1.09 0.09; Mo(s) -1.70 1.48 -0.06"}}, "notes": ["No barrier was sought between the gas and its adsorbed state."], "run_times": ["a search for a fragment's poses with the learned potential PET-MAD (90 atoms): 319 s on 16 vCPUs (AMD EPYC).", "a search for a step's saddles with the learned potential PET-MAD (90 atoms): 2,175 s on 16 vCPUs (Intel Xeon).", "rev-vdW-DF2 search for a saddle and its ends in our DFT code, with the learned potential PET-MAD choosing the steps, 3 runs (90 atoms): 647 to 2,182 s each on 16 vCPUs (AMD EPYC, Intel Xeon).", "rev-vdW-DF2 relaxation of a slab in our DFT code (84 atoms): 23 s on 16 vCPUs (AMD EPYC).", "rev-vdW-DF2 single point on a slab in our DFT code, with a search for lower electronic states, 4 runs (84 to 90 atoms): 23 to 455 s each on 16 vCPUs (AMD EPYC, Intel Xeon).", "r²SCAN+rVV10 single point on a slab in our DFT code, with a search for lower electronic states, 3 runs (84 to 90 atoms): 89 to 604 s each on 16 vCPUs (AMD EPYC, Intel Xeon).", "optB88-vdW single point on a slab in our DFT code, with a search for lower electronic states, 3 runs (84 to 90 atoms): 34 to 278 s each on 16 vCPUs (AMD EPYC).", "RPBE single point on a slab in our DFT code, with a search for lower electronic states, 3 runs (84 to 90 atoms): 37 to 380 s each on 16 vCPUs (AMD EPYC, Intel Xeon).", "searches for saddles and their ends with a learned potential, and not DFT (90 atoms): 34 s on one shared H100.", "rev-vdW-DF2 force constants of an adsorbate by finite differences in our DFT code, 2 runs (90 atoms): 476 to 1,127 s each on 16 vCPUs (AMD EPYC, Intel Xeon)."]}